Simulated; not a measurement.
{"series": "Guests put into the same voids of amorphous Ni₆₀Nb₄₀, in which only the guest changes", "guest": "Ga", "host": "amorphous Ni₆₀Nb₄₀", "what": "One extra Ga atom, put in turn into each cell's roomiest void and the roomiest that lies 4.5 Å or more from that, and the lowest way that was found out of the place in which it comes to rest. That can be the site of a host atom, which it has pushed away. These are single hops, often uphill or with neighbours moving too, and not a path across the film.", "method": "Plane-wave PAW DFT in our DFT code, in neutral cells at the host's own lattice, with a Gaussian smearing of 0.1 eV and no vibrational terms. r²SCAN relaxed the atoms to about 0.025 eV/Å, and ran climbing-image elastic bands to 0.06, at the one k-point (¼, ¼, ¼) and without the program's default test that a top has only one unstable direction. Its energies are single points with a search for lower electronic states, on a shifted 2×2×2 mesh, with a smooth cutoff centred on 510 eV, and are extrapolated to no smearing. PBEsol and RPBE have the same structures, scaled to the host's volume in that functional, with no relaxation or search of their own, so a very low barrier can come out negative. They start from r²SCAN's state, or for a foreign guest from V to Ni afresh, with a moment on it.", "search": "The learned potential PET-MAD-S 1.6 let the guest fall, up to six times, to any lower state that it found within 2 Å or behind a barrier under 0.3 eV. It then pulled it in up to 16 directions until it rested in a well 2 Å or more away, and relaxed up to six of those paths. r²SCAN ran up to four of the lowest. From r²SCAN's start, another learned potential then made bands to up to 32 points around the guest, and r²SCAN ran up to three of the lowest. Where r²SCAN met a lower start, both searches proposed again from there, for up to six rounds in all. r²SCAN's lowest band from the last start that moves the guest 1.8 Å or more is given, with any that ends in a well preferred. In 1 of the voids a like guest's result pointed to a much lower path or site, so its path, or its whole structure with this guest in its place, was tried too, with more rounds from any lower start. ", "definitions": "The solution energy is the cell's with the guest, less the host's and that of an atom of the guest's element. Where the host relaxed to a lower state once the guest was taken out, that state is the reference (host_settled_by_eV). The barrier is the path's top over its start, and the top over the element is the sum of those two. Any settling of the glass along the path counts in its top and end. An element's reference is its crystal, relaxed in each functional: orthorhombic (α) Ga. A rate is (kT/h) exp(−barrier/kT), with that prefactor assumed, for a guest that is already at the start. It ignores the hop back, and so is no rate of diffusion. Neighbours lie within 0.45 Å of the sum of the two covalent radii. Charges and volumes are Bader's, and are null where the program warned of unstable basins at or beside the guest, and for Be, whose charges proved erratic. Moments are Hirshfeld's, and in a host that is otherwise no magnet a small one on the cell alone may be an artefact. atoms_near lists those within 3.6 Å of the guest, by their x, y and z from it in Å. band is at the one k-point, and gives each image's distance of the guest from its start in Å, and its energy in eV. Of the other bands, an unfinished one was usually stopped as too high, so its top is no saddle, and one to no well ends under 0.05 eV below its top. band's_warnings are the program's own codes. estimated_change_at_a_relaxed_volume_eV comes from the pressures and the bulk modulus, and isn't included in any value.", "lab_check": "This missed its check. In 16 scored cases in glasses of metals alone, the main method's mean barrier was on average 48% from the measured activation energy of diffusion (Hahn et al., 1987; Dörner and Mehrer, 1991; Sharma et al., 1994; Faupel et al., 2003; Rigoni et al., 2024), and too low in all, where our mark was 20%. So these single hops' barriers and rates shouldn't be taken for those of long-range diffusion. Changes between guests in one glass were off by a mean of 0.18 eV, or 65% of their measured size, and 8 of the 8 over 0.3 eV had the right sign. Ag's mean barrier in CuZr was 32% over a doubtful measurement that we had set aside beforehand. No solution energy was checked.", "known_errors": "Sites differ, so in nitrides and carbides a case's mean solution energy has a standard error of about 0.24 eV (34% of its typical size), and its mean barrier one of 0.23 eV (18%). In other hosts those are 0.16 eV (26%) and 0.18 eV (16%). A missed path leaves a barrier too high, and a missed site leaves a solution energy too high and usually its barrier too low. A settling of the glass that no run exposed counts as binding, and leaves a solution energy too low. The later rounds of the search lowered the first round's top by over 0.1 eV in 161 of 791 voids. In 5% of hops the motion across the top is chiefly the host's, so the barrier of the guest's own step may differ. In 15 cases, a search twice as hard from another seed moved 90 solution energies by a mean of 0.24 eV (31% of their mean size): 22 down and 14 up by over 0.1 eV, and at worst by 2.0. It moved 88 barriers by a mean of 0.29 eV (22% of their mean size): 22 down and 24 up by over 0.1 eV, and at worst by 2.5. It moved those 15 cases' mean barriers by a mean of 0.16 eV (12% of their mean size). Going from the one k-point to the mesh moved 1309 barriers of voids and vacancies by a mean of 0.05 eV (5% of their mean size), and a 3×3×3 mesh then moved 16 voids' barriers by a mean of 0.02 eV (1% of their mean size). VASP's r²SCAN, on the same structures, differed from 23 barriers by a mean of 0.005 eV (0.5% of their mean size). The test of a top's order left 13 voids' barriers unchanged, 12 of them in metallic glasses. Three more, in trial cells of nitrides, gave no comparison, as the repeat found a lower start. No larger cell was tried.", "the_host": {"cells": "3 periodic cells with no surface, chosen from four or five for a low energy and no strong Bragg peak, though so small a cell can be partly ordered or demixed. Learned potentials quenched them from the melt (NEP89, under 1 GPa, at about 1, 2 and 6 K/ps). The learned PET-MAD-S 1.6 annealed each briefly and kept whichever of 580 or more local disturbances, swaps of unlike atoms among them, lowered it, and r²SCAN relaxed it to about zero stress. Such a glass can still settle further, and a deposited film can be more porous, less pure or crystalline.", "atoms_in_a_cell": {"Nb": 40, "Ni": 60}, "in_r²SCAN_without_spin": {"density_g_cm3": 8.9, "one_cell's_rough_bulk_modulus_GPa": 210, "states_at_the_Fermi_level_per_eV_and_atom": 0.9, "mean_Bader_charges_e": {"Nb": 0.94, "Ni": -0.62}}}, "over_the_voids": {"solution_energy_eV": {"count": 6, "mean": {"PBEsol": -0.26, "RPBE": -0.15}, "r²SCAN's_range": [-1.17, 0.55], "r²SCAN's_standard_error": 0.27, "methods'_agreement_beyond_0.05_eV": {"on_each_member's_sign": {"agree": 5, "disagree": 0, "too_close_to_tell": 1}, "on_each_pair's_order": {"agree": 14, "disagree": 0, "too_close_to_tell": 1}}}, "barrier_eV": {"count": 6, "mean": {"r²SCAN": 1.31, "PBEsol": 1.32, "RPBE": 1.22}, "r²SCAN's_standard_error": 0.14, "methods'_agreement_beyond_0.05_eV": {"on_each_member's_sign": {"agree": 6, "disagree": 0}, "on_each_pair's_order": {"agree": 13, "disagree": 0, "too_close_to_tell": 2}}}, "top_over_the_element_eV": {"count": 6, "mean": {"r²SCAN": 1.01, "PBEsol": 1.06, "RPBE": 1.07}, "r²SCAN's_range": [0.46, 1.55], "r²SCAN's_standard_error": 0.2, "methods'_agreement_beyond_0.05_eV": {"on_each_member's_sign": {"agree": 6, "disagree": 0}, "on_each_pair's_order": {"agree": 13, "disagree": 0, "too_close_to_tell": 2}}}}, "voids": [{"cell": 1, "took_the_site_of_a_host_atom": "Ni", "doubts": ["Some of these results are doubtful; see the notes after them."], "solution_energy_eV": {"PBEsol": 0.11, "RPBE": 0.14}, "barrier_eV": {"PBEsol": 1.29, "RPBE": 1.2}, "top_over_the_element_eV": {"PBEsol": 1.39, "RPBE": 1.34}, "end_over_start_eV": {"PBEsol": 0.54}, "log10_of_the_hop's_rate_per_s": {"100 °C": {"r²SCAN": -4.0, "PBEsol": -4.5, "RPBE": -3.3, "spread": 1.2}, "400 °C": {"r²SCAN": 3.8, "PBEsol": 3.5, "RPBE": 4.2, "spread": 0.7}}, "in_r²SCAN": {"start's_distance_from_the_void_Å": 1.5, "at_the_start": {"neighbours": {"Nb": {"count": 8, "shortest_Å": 2.68, "mean_Å": 2.87}, "Ni": {"count": 4, "shortest_Å": 2.48, "mean_Å": 2.57}}, "charge_e": -0.35, "volume_Å³": 15.0, "moment_μB": 0.0, "atoms_near": "Ni 0.19 -2.27 -0.98; Ni 2.23 0.47 1.16; Ni -1.55 -0.25 2.07; Ni 1.37 1.04 -1.97; Nb 1.01 2.48 -0.06; Nb -2.43 -1.14 -0.44; Nb 2.53 -1.14 -0.54; Nb -1.99 1.87 0.75; Nb -1.02 -0.68 -2.60; Nb 0.45 1.04 2.66; Nb -0.57 -2.45 1.48; Nb -1.26 2.21 -1.99; Ni 1.78 -1.66 2.23"}, "host_atoms_displaced_over_1_Å_at_the_start": {"Nb": 1, "Ni": 5}, "rise_in_the_cell's_pressure_on_insertion_GPa": 2.4, "estimated_change_at_a_relaxed_volume_eV": {"solution_energy": -0.11, "barrier": -0.05}, "at_the_top": {"neighbours": {"Nb": {"count": 6, "shortest_Å": 2.61, "mean_Å": 2.82}, "Ni": {"count": 6, "shortest_Å": 2.28, "mean_Å": 2.51}}, "charge_e": -0.17, "volume_Å³": 13.2, "moment_μB": 0.0, "atoms_near": "Ni -0.91 0.68 -1.98; Ni 0.02 -1.77 -1.60; Ni -1.84 0.00 1.67; Ni 1.45 -1.30 1.59; Ni 2.35 1.05 0.34; Nb 0.26 1.38 2.20; Nb -1.03 -2.30 1.05; Ni 1.50 1.14 -2.05; Nb 2.43 -0.96 -0.94; Nb 0.50 2.73 -0.62; Nb -2.19 1.98 0.22; Nb -2.62 -1.03 -0.97; Ni -0.29 -1.05 3.17"}, "moving_most_across_the_top": "Ni, 2.8 Å from the guest", "at_the_end": {"neighbours": {"Nb": {"count": 4, "shortest_Å": 2.55, "mean_Å": 2.64}, "Ni": {"count": 6, "shortest_Å": 2.24, "mean_Å": 2.41}}, "charge_e": -0.22, "volume_Å³": 12.6, "moment_μB": 0.0}, "jump_Å": 2.64, "neighbours_left_behind": 7, "other_atoms_that_moved_over_1_Å": ["Ni 2.7", "Ni 2.6", "Ni 2.3"], "band": [[0.0, 0.0], [0.2, 0.34], [0.5, 0.48], [0.7, 0.78], [0.6, 1.31], [0.6, 1.24], [0.9, 1.1], [1.3, 0.85], [1.6, 1.02], [2.2, 0.99], [2.6, 0.57]], "other_bands'_tops_eV": ["1.31", "2.36 (unfinished)", "2.54 (unfinished)", "2.55 (unfinished)"], "moved_with_spin": false, "rise_in_the_cell's_pressure_from_start_to_top_GPa": 0.5}, "notes_on_the_results": {"doubts": ["The motion across the top is chiefly that of other atoms, so the barrier of the hopping atom's own step may differ."]}}, {"cell": 1, "solution_energy_eV": {"r²SCAN": -1.17, "PBEsol": -1.11, "RPBE": -0.85}, "barrier_eV": {"r²SCAN": 1.62, "PBEsol": 1.67, "RPBE": 1.5}, "top_over_the_element_eV": {"r²SCAN": 0.46, "PBEsol": 0.56, "RPBE": 0.65}, "end_over_start_eV": {"r²SCAN": 1.09, "PBEsol": 1.0, "RPBE": 0.83}, "log10_of_the_hop's_rate_per_s": {"100 °C": {"r²SCAN": -9.0, "PBEsol": -9.7, "RPBE": -7.4, "spread": 2.3}, "400 °C": {"r²SCAN": 1.0, "PBEsol": 0.6, "RPBE": 1.9, "spread": 1.3}}, "in_r²SCAN": {"start's_distance_from_the_void_Å": 0.4, "at_the_start": {"neighbours": {"Nb": {"count": 4, "shortest_Å": 2.76, "mean_Å": 2.82}, "Ni": {"count": 6, "shortest_Å": 2.24, "mean_Å": 2.34}}, "charge_e": -0.01, "volume_Å³": 12.3, "moment_μB": 0.0, "atoms_near": "Ni 0.03 -2.13 0.68; Ni -1.37 0.96 1.53; Ni 1.58 0.78 -1.45; Ni -0.95 0.40 -2.11; Ni 1.21 1.65 1.19; Ni 0.41 -1.74 -1.81; Nb -2.41 -1.24 -0.51; Nb -0.17 2.67 -0.72; Nb 2.51 -1.35 -0.13; Nb 1.21 -0.70 2.55; Nb -2.74 1.84 -0.59; Nb -1.92 -1.45 2.47"}, "host_atoms_displaced_over_1_Å_at_the_start": {}, "rise_in_the_cell's_pressure_on_insertion_GPa": 2.04, "estimated_change_at_a_relaxed_volume_eV": {"solution_energy": -0.08, "barrier": -0.07}, "at_the_top": {"neighbours": {"Nb": {"count": 4, "shortest_Å": 2.75, "mean_Å": 2.94}, "Ni": {"count": 7, "shortest_Å": 2.24, "mean_Å": 2.43}}, "charge_e": 0.13, "volume_Å³": 12.7, "moment_μB": 0.0, "atoms_near": "Ni 1.29 0.61 -1.73; Ni -0.19 -2.22 0.47; Ni -0.25 0.07 2.28; Ni -2.01 0.86 0.91; Ni -1.19 0.34 -2.10; Ni 2.46 0.70 0.84; Ni 0.13 -1.80 -2.04; Nb -0.48 2.53 -0.94; Nb 2.29 -1.58 -0.52; Nb -2.69 -1.22 -0.81; Nb 1.63 -1.22 2.37; Nb -2.24 -1.55 2.12"}, "moving_most_across_the_top": "Ni, 2.3 Å from the guest", "at_the_end": {"neighbours": {"Nb": {"count": 6, "shortest_Å": 2.71, "mean_Å": 2.96}, "Ni": {"count": 6, "shortest_Å": 2.35, "mean_Å": 2.55}}, "charge_e": 0.0, "volume_Å³": 13.8, "moment_μB": 0.0}, "jump_Å": 1.98, "neighbours_left_behind": 4, "other_atoms_that_moved_over_1_Å": ["Ni 2.5"], "band": [[0.0, 0.0], [0.2, 0.1], [0.2, 0.37], [0.3, 0.82], [0.3, 1.33], [0.3, 1.57], [0.5, 1.64], [0.9, 1.55], [1.5, 1.2], [2.0, 1.03]], "other_bands'_tops_eV": ["1.92", "1.92", "2.04", "2.04 (unfinished)"], "moved_with_spin": false, "rise_in_the_cell's_pressure_from_start_to_top_GPa": 0.7}}, {"cell": 2, "took_the_site_of_a_host_atom": "Nb", "solution_energy_eV": {"r²SCAN": 0.14, "PBEsol": 0.11, "RPBE": 0.13}, "barrier_eV": {"r²SCAN": 1.3, "PBEsol": 1.37, "RPBE": 1.31}, "top_over_the_element_eV": {"r²SCAN": 1.45, "PBEsol": 1.48, "RPBE": 1.45}, "end_over_start_eV": {"r²SCAN": 0.51, "PBEsol": 0.49}, "log10_of_the_hop's_rate_per_s": {"100 °C": {"r²SCAN": -4.7, "PBEsol": -5.6, "RPBE": -4.8, "spread": 0.9}, "400 °C": {"r²SCAN": 3.4, "PBEsol": 2.9, "RPBE": 3.3, "spread": 0.5}}, "in_r²SCAN": {"start's_distance_from_the_void_Å": 1.5, "at_the_start": {"neighbours": {"Nb": {"count": 6, "shortest_Å": 2.63, "mean_Å": 2.73}, "Ni": {"count": 6, "shortest_Å": 2.44, "mean_Å": 2.66}}, "charge_e": -0.37, "volume_Å³": 14.4, "moment_μB": 0.0}, "host_atoms_displaced_over_1_Å_at_the_start": {"Nb": 1, "Ni": 1}, "rise_in_the_cell's_pressure_on_insertion_GPa": 2.27, "estimated_change_at_a_relaxed_volume_eV": {"solution_energy": -0.1, "barrier": -0.06}, "at_the_top": {"neighbours": {"Nb": {"count": 5, "shortest_Å": 2.53, "mean_Å": 2.76}, "Ni": {"count": 4, "shortest_Å": 2.27, "mean_Å": 2.45}}, "charge_e": -0.22, "volume_Å³": 14.4, "moment_μB": 0.0}, "moving_most_across_the_top": "the guest", "at_the_end": {"neighbours": {"Nb": {"count": 4, "shortest_Å": 2.52, "mean_Å": 2.73}, "Ni": {"count": 6, "shortest_Å": 2.34, "mean_Å": 2.49}}, "charge_e": -0.06, "volume_Å³": 13.1, "moment_μB": 0.0}, "jump_Å": 2.54, "neighbours_left_behind": 6, "other_atoms_that_moved_over_1_Å": ["Nb 1.9", "Nb 1.8", "Ni 1.7", "Ni 1.6", "Ni 1.3", "Ni 1.1", "Ni 1.1"], "band": [[0.0, 0.0], [0.1, 0.39], [0.6, 0.98], [1.1, 1.24], [1.8, 1.11], [2.4, 0.68], [2.5, 0.43]], "other_bands'_tops_eV": ["1.56", "1.93", "1.93 (unfinished)"], "moved_with_spin": false, "rise_in_the_cell's_pressure_from_start_to_top_GPa": 0.62}}, {"cell": 2, "took_the_site_of_a_host_atom": "Nb", "solution_energy_eV": {"r²SCAN": 0.55, "PBEsol": 0.62, "RPBE": 0.63}, "barrier_eV": {"r²SCAN": 1.01, "PBEsol": 0.93, "RPBE": 0.84}, "top_over_the_element_eV": {"r²SCAN": 1.55, "PBEsol": 1.55, "RPBE": 1.48}, "end_over_start_eV": {"r²SCAN": -0.11, "PBEsol": -0.17, "RPBE": -0.19}, "log10_of_the_hop's_rate_per_s": {"100 °C": {"r²SCAN": -0.7, "PBEsol": 0.4, "RPBE": 1.5, "spread": 2.2}, "400 °C": {"r²SCAN": 5.6, "PBEsol": 6.2, "RPBE": 6.8, "spread": 1.2}}, "in_r²SCAN": {"start's_distance_from_the_void_Å": 1.4, "at_the_start": {"neighbours": {"Nb": {"count": 6, "shortest_Å": 2.63, "mean_Å": 2.82}, "Ni": {"count": 4, "shortest_Å": 2.29, "mean_Å": 2.42}}, "charge_e": -0.3, "volume_Å³": 14.2, "moment_μB": 0.0, "atoms_near": "Ni 1.34 -1.85 -0.19; Ni -0.18 -0.20 -2.32; Ni -1.13 1.13 1.84; Ni 1.05 1.77 -1.60; Nb -1.81 1.74 -0.79; Nb 0.53 -1.05 2.47; Nb 2.50 0.42 1.11; Nb -2.60 -0.73 0.94; Nb 0.91 2.70 0.71; Nb -1.37 -2.24 -1.40; Ni -0.77 -2.70 1.05; Ni 2.38 -0.29 -2.13; Ni 1.04 1.41 2.96"}, "host_atoms_displaced_over_1_Å_at_the_start": {"Nb": 1, "Ni": 2}, "rise_in_the_cell's_pressure_on_insertion_GPa": 2.65, "estimated_change_at_a_relaxed_volume_eV": {"solution_energy": -0.14, "barrier": -0.01}, "at_the_top": {"neighbours": {"Nb": {"count": 5, "shortest_Å": 2.45, "mean_Å": 2.64}, "Ni": {"count": 5, "shortest_Å": 2.33, "mean_Å": 2.5}}, "charge_e": -0.41, "volume_Å³": 13.8, "moment_μB": 0.0, "atoms_near": "Ni -0.32 -2.30 0.19; Ni -0.83 2.04 0.81; Nb -2.43 -0.27 0.06; Nb 2.03 0.68 -1.22; Ni -0.93 -0.86 2.20; Nb 1.93 -0.68 1.53; Ni 1.39 1.65 1.49; Ni 1.73 -1.80 -0.88; Nb -0.75 1.99 -1.76; Nb -0.68 -1.71 -2.33; Ni 0.65 0.30 -3.34"}, "moving_most_across_the_top": "the guest", "at_the_end": {"neighbours": {"Nb": {"count": 5, "shortest_Å": 2.62, "mean_Å": 2.9}, "Ni": {"count": 7, "shortest_Å": 2.31, "mean_Å": 2.54}}, "charge_e": 0.01, "volume_Å³": 13.1, "moment_μB": 0.0}, "jump_Å": 3.46, "neighbours_left_behind": 7, "other_atoms_that_moved_over_1_Å": ["Nb 2.4", "Ni 1.7", "Ni 1.7", "Ni 1.6", "Ni 1.1", "Ni 1.0"], "band": [[0.0, 0.0], [0.1, 0.36], [0.3, 0.23], [1.0, 0.44], [1.4, 0.98], [1.9, 0.61], [2.0, 0.15], [2.2, -0.12], [1.9, 0.5], [2.7, 0.3], [3.5, -0.15]], "band's_warnings": ["neb_end_point"], "other_bands'_tops_eV": ["0.98", "1.89", "2.30", "1.78 (unfinished)", "2.04 (unfinished)"], "moved_with_spin": false, "rise_in_the_cell's_pressure_from_start_to_top_GPa": 0.11}}, {"cell": 3, "took_the_site_of_a_host_atom": "Ni", "solution_energy_eV": {"PBEsol": -0.87, "RPBE": -0.68}, "barrier_eV": {"PBEsol": 1.75, "RPBE": 1.6}, "end_over_start_eV": {"PBEsol": 1.06, "RPBE": 0.92}, "log10_of_the_hop's_rate_per_s": {"100 °C": {"r²SCAN": -11.3, "PBEsol": -10.7, "RPBE": -8.7, "spread": 2.6}, "400 °C": {"r²SCAN": -0.3, "PBEsol": 0.0, "RPBE": 1.2, "spread": 1.5}}, "in_r²SCAN": {"start's_distance_from_the_void_Å": 2.4, "at_the_start": {"neighbours": {"Nb": {"count": 4, "shortest_Å": 2.66, "mean_Å": 2.82}, "Ni": {"count": 6, "shortest_Å": 2.26, "mean_Å": 2.39}}, "charge_e": -0.09, "volume_Å³": 13.1, "moment_μB": 0.0}, "host_atoms_displaced_over_1_Å_at_the_start": {"Ni": 1}, "rise_in_the_cell's_pressure_on_insertion_GPa": 2.08, "estimated_change_at_a_relaxed_volume_eV": {"solution_energy": -0.09, "barrier": -0.06}, "at_the_top": {"neighbours": {"Nb": {"count": 4, "shortest_Å": 2.73, "mean_Å": 2.94}, "Ni": {"count": 5, "shortest_Å": 2.28, "mean_Å": 2.44}}, "charge_e": 0.15, "volume_Å³": 13.5, "moment_μB": 0.0}, "moving_most_across_the_top": "Ni, 2.5 Å from the guest", "at_the_end": {"neighbours": {"Nb": {"count": 5, "shortest_Å": 2.68, "mean_Å": 2.89}, "Ni": {"count": 8, "shortest_Å": 2.44, "mean_Å": 2.57}}, "charge_e": 0.02, "volume_Å³": 13.1, "moment_μB": 0.0}, "jump_Å": 2.36, "neighbours_left_behind": 4, "other_atoms_that_moved_over_1_Å": ["Ni 2.3", "Ni 1.8"], "band": [[0.0, 0.0], [0.1, 0.17], [0.3, 0.5], [0.5, 0.92], [0.7, 1.33], [1.1, 1.7], [1.4, 1.79], [1.6, 1.73], [1.9, 1.48], [2.2, 1.18], [2.4, 1.11]], "other_bands'_tops_eV": ["2.10 (unfinished)", "2.13 (unfinished)", "2.15 (unfinished)", "2.31 (unfinished)"], "moved_with_spin": false, "rise_in_the_cell's_pressure_from_start_to_top_GPa": 0.58}}, {"cell": 3, "barrier_eV": {"PBEsol": 0.93, "RPBE": 0.87}, "end_over_start_eV": {"PBEsol": 0.7, "RPBE": 0.68}, "log10_of_the_hop's_rate_per_s": {"100 °C": {"r²SCAN": 0.8, "PBEsol": 0.4, "RPBE": 1.2, "spread": 0.8}, "400 °C": {"r²SCAN": 6.4, "PBEsol": 6.2, "RPBE": 6.6, "spread": 0.4}}, "in_r²SCAN": {"start's_distance_from_the_void_Å": 0.4, "at_the_start": {"neighbours": {"Nb": {"count": 4, "shortest_Å": 2.56, "mean_Å": 2.7}, "Ni": {"count": 6, "shortest_Å": 2.23, "mean_Å": 2.41}}, "charge_e": -0.12, "volume_Å³": 12.6, "moment_μB": 0.0, "atoms_near": "Ni -1.51 -0.74 -1.46; Ni 2.24 0.49 0.18; Ni -0.47 -2.20 0.51; Ni -0.62 -0.07 2.22; Ni -1.53 1.81 -0.90; Nb 0.31 2.32 1.04; Nb 0.55 1.43 -2.22; Nb 1.18 -1.57 -1.86; Ni -2.54 -0.47 0.95; Nb 1.58 -1.43 1.87; Ni 1.77 0.88 2.74"}, "host_atoms_displaced_over_1_Å_at_the_start": {}, "rise_in_the_cell's_pressure_on_insertion_GPa": 2.17, "estimated_change_at_a_relaxed_volume_eV": {"solution_energy": -0.1, "barrier": -0.04}, "at_the_top": {"neighbours": {"Nb": {"count": 4, "shortest_Å": 2.53, "mean_Å": 2.93}, "Ni": {"count": 6, "shortest_Å": 2.22, "mean_Å": 2.36}}, "charge_e": 0.02, "volume_Å³": 12.8, "moment_μB": 0.0, "cell's_moment_μB": 1.3, "atoms_near": "Ni 0.73 -0.82 1.94; Ni -0.38 1.59 -1.53; Ni -1.46 -1.46 0.87; Ni 0.05 -1.29 -1.85; Ni -1.56 1.86 0.68; Nb 1.73 1.76 0.57; Ni 0.87 -2.55 0.09; Nb -2.41 0.03 -1.41; Nb 1.78 0.84 -2.46; Nb -0.35 1.17 2.99; Ni 3.39 -0.12 -0.22"}, "moving_most_across_the_top": "the guest", "at_the_end": {"neighbours": {"Nb": {"count": 4, "shortest_Å": 2.6, "mean_Å": 2.75}, "Ni": {"count": 5, "shortest_Å": 2.19, "mean_Å": 2.27}}, "charge_e": -0.13, "volume_Å³": 12.7, "moment_μB": 0.0, "cell's_moment_μB": 1.8}, "jump_Å": 2.16, "neighbours_left_behind": 5, "other_atoms_that_moved_over_1_Å": [], "band": [[0.0, 0.0], [0.3, 0.12], [0.7, 0.46], [1.1, 0.75], [1.5, 0.83], [1.9, 0.7], [2.2, 0.6]], "other_bands'_tops_eV": ["0.83", "1.84", "0.97 (unfinished)", "1.90 (unfinished)"], "moved_with_spin": false, "rise_in_the_cell's_pressure_from_start_to_top_GPa": 0.41}}], "run_times": ["a search for paths on the learned potential PET-MAD-S 1.6 (101 atoms): 1,767 s on 16 vCPUs (Intel Xeon).", "r²SCAN relaxations and elastic bands in our DFT code, for a guest in a void, 15 runs (101 atoms): 34 to 165 s each on one H100.", "searches for saddles and their ends with a learned potential, and not DFT, 7 runs (101 atoms): 78 to 170 s each on one shared H100.", "a search for paths on the learned potential PET-MAD-S 1.6 (101 atoms): 1,904 s on 4 vCPUs (AMD EPYC 9755).", "searches for lower electronic states, and single points in r²SCAN, PBEsol and RPBE, in our DFT code, 6 runs (101 atoms): 110 to 181 s each on one H100.", "r²SCAN relaxation of an element's crystal in our DFT code (4 atoms): 23 s on 8 vCPUs (AMD EPYC).", "PBEsol relaxation of an element's crystal in our DFT code (4 atoms): 18 s on 8 vCPUs (AMD EPYC).", "RPBE relaxation of an element's crystal in our DFT code (4 atoms): 18 s on 8 vCPUs (AMD EPYC).", "searches for lower electronic states, and single points in r²SCAN, PBEsol and RPBE, in our DFT code, 3 runs (100 atoms): 40 to 52 s each on one H200."]}